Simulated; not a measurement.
{"material": "TaMoN on H-terminated diamond(001)", "family": "contacts to diamond", "design": {"semiconductor": "diamond", "face": "(001)", "contact": "TaMoN", "termination": "H"}, "name": "TaMoN on H-terminated diamond(001)", "semiconductor": "diamond", "semiconductor_face": "(001)", "contact": "TaMoN", "contact_structure": "relaxed from COD 1525430", "contact_space_group": "P4/nmm", "spin": "none, so any magnetic order is left out", "terminating_element": "H", "segregated_element": null, "method": "Periodic cells of alternating semiconductor and contact, each with two interfaces and its own orientation of the contact, which takes the strain. The learned potential PET-MAD chose each cell's endings and arrangement. Our DFT code then relaxed all but the semiconductor's middle in r²SCAN (PAW, 480 eV). A barrier joins r²SCAN's Fermi level to the bulk's HSE06 band edges through the electrostatic potential in that middle, with spin–orbit coupling in the valence edge. It and the interface energy are means of the cell's two interfaces. The interface energy is against the bulk semiconductor and the strained contact, whose strain energy is the learned potential's, at the chemical potentials given, which are in the middle of any range that is left free, and against the pure element for any added atoms. That with no reservoir has each cell at the potentials that favour it least, of those that the two crystals allow. A relaxation has settled once its forces are under 0.12 eV/Å and the next step promises under 0.03 eV, or once they are under 0.35 eV/Å and two steps have gained under 0.03 eV.", "check_against_measurements": {"summary": "This method failed its comparison with measurements on such contacts. Against published hole barriers of 38 contacts on bare or terminated diamond, it was 0.62 eV off (root mean square), and 0.31 eV too high on average. The difference between two contacts or terminations was 0.66 eV off, which ties with the 0.67 eV of predicting none. Compounds and interface energies are unchecked. That comparison came before terminated faces were made to keep their order, and a rerun of most of those cases was no better. The calculated gap is 5.30 eV, against a measured 5.47 (as quoted by Baumann and Nemanich, Journal of Applied Physics 83, 2072, 1998). So these values are this method's, and aren't known to be a real contact's.", "properties": {}}, "notes": ["with one cell, the barrier is that of the arrangement found, and another search could give a different one", "every interface is clean and at 0 K; the search lets the outer 3 to 4 Å of each crystal mix, which for a reactive metal can take up most or all of the contact, as that may be only 11 Å thick", "the search is short and can miss the lowest arrangement, and the barriers have no image lowering or band bending", "the k-mesh is shifted to leave out the zone's centre, so states at a band's very edge aren't sampled; a negative barrier means that the Fermi level lies in the band, and its size is rough", "VASP supplied the band edges' small steps from the k-mesh to the true extrema, and the spin–orbit shift", "each face has one terminating atom for each of its outer atoms, and the search favoured arrangements that keep that layer on it under the contact"], "electron_barrier_eV": 3.8, "hole_barrier_eV": 1.49, "hse06_band_gap_eV": 5.3, "interface_energy_J_per_m2": 1.68, "interface_energy_with_no_reservoir_J_per_m2": 3.37, "values_are": "means over the cells", "cells_without_a_result": 0, "barrier_standard_error_eV": 0.14, "barrier_standard_error_is": "from the difference between a cell's two interfaces", "chemical_potentials_against_the_elements_eV": {"C": 0.0, "Ta": -0.89, "Mo": -0.89, "N": -0.89}, "cells": [{"contact_face": "(001)", "contact_strains_percent": [3.5, 3.5], "area_angstrom2": 50.7, "formula": "C176H16Mo20N30Ta28", "electron_barrier_eV": 3.8, "hole_barrier_eV": 1.49, "interface_energy_J_per_m2": 1.68, "rough_electron_barriers_at_the_semiconductors_upper_and_lower_faces_from_the_field_in_its_middle_eV": [3.94, 3.66], "k_mesh": [4, 4, 1], "largest_force_eV_per_angstrom": 0.091, "relaxation_settled": true, "thickest_mixed_layer_angstrom": 0.0, "contact_atoms": 78, "contact_atoms_over_3.6_angstrom_from_the_semiconductors": 78, "structure_from_the_learned_potential": {"lattice_angstrom": [[5.035, 5.035, 0.0], [-5.035, 5.035, 0.0], [-1.837, -0.965, 42.932]], "species": ["Ta", "Ta", "Ta", "Ta", "Ta", "N", "N", "N", "N", "N", "Ta", "Ta", "Ta", "Ta", "Ta", "N", "N", "N", "N", "N", "H", "H", "H", "H", "H", "H", "H", "H", "C", "C", "C", "C", "C", "C", "C", "C", "C", "C", "C", "C", "C", "C", "C", "C", "C", "C", "C", "C", "C", "C", "C", "C", "C", "C", "C", "C", "C", "C", "C", "C", "C", "C", "C", "C", "C", "C", "C", "C", "C", "C", "C", "C", "C", "C", "C", "C", "C", "C", "C", "C", "C", "C", "C", "C", "C", "C", "C", "C", "C", "C", "C", "C", "C", "C", "C", "C", "C", "C", "C", "C", "C", "C", "C", "C", "C", "C", "C", "C", "C", "C", "C", "C", "C", "C", "C", "C", "C", "C", "C", "C", "C", "C", "C", "C", "C", "C", "C", "C", "C", "C", "C", "C", "C", "C", "C", "C", "C", "C", "C", "C", "C", "C", "C", "C", "C", "C", "C", "C", "C", "C", "C", "C", "C", "C", "C", "C", "C", "C", "C", "C", "C", "C", "C", "C", "C", "C", "C", "C", "C", "C", "C", "C", "C", "C", "C", "C", "C", "C", "C", "C", "C", "C", "C", "C", "C", "C", "C", "C", "C", "C", "C", "C", "C", "C", "C", "C", "C", "C", "C", "C", "C", "C", "C", "C", "H", "H", "H", "H", "H", "H", "H", "H", "N", "N", "N", "N", "Ta", "Ta", "N", "Ta", "N", "N", "N", "N", "N", "Ta", "Ta", "Ta", "Ta", "Ta", "Mo", "Mo", "Mo", "Mo", "Mo", "Mo", "Mo", "Mo", "Mo", "Mo", "Ta", "Ta", "Ta", "Ta", "Ta", "N", "N", "N", "N", "N", "N", "N", "N", "N", "N", "Ta", "Ta", "Ta", "Ta", "Ta", "Mo", "Mo", "Mo", "Mo", "Mo", "Mo", "Mo", "Mo", "Mo", "Mo"], "cartesian_positions_angstrom": [[-2.226, 2.934, -14.771], [-1.157, 5.893, -14.763], [0.816, 1.886, -14.764], [1.816, 4.897, -14.623], [-0.185, 9.004, -14.659], [-2.182, 7.884, -14.483], [-3.169, 4.953, -14.482], [-0.213, 3.861, -14.48], [0.816, 6.966, -14.478], [3.803, 5.996, -14.485], [-3.336, 4.931, -12.533], [-0.08, 3.96, -12.527], [-2.155, 8.066, -12.524], [0.792, 6.796, -12.524], [3.889, 5.817, -12.522], [-2.201, 2.92, -12.488], [-1.228, 5.91, -12.449], [0.827, 1.921, -12.433], [-0.14, 8.861, -12.308], [1.881, 4.948, -12.258], [-1.24, 1.253, -9.846], [-3.775, 6.292, -9.826], [1.25, 6.302, -9.835], [-1.253, 6.302, -9.825], [1.251, 8.805, -9.831], [1.253, 3.772, -9.823], [-1.247, 3.781, -9.838], [-1.251, 8.815, -9.824], [0.814, 1.255, -8.824], [-0.802, 1.257, -8.827], [0.809, 8.814, -8.824], [-0.812, 6.299, -8.824], [-0.807, 3.776, -8.828], [0.805, 6.298, -8.824], [-0.807, 8.812, -8.818], [0.809, 3.776, -8.818], [1.167, 2.514, -8.014], [1.168, 7.555, -8.021], [-1.168, 2.516, -8.026], [1.17, 5.038, -8.021], [-1.164, 5.035, -8.022], [3.868, 5.036, -8.021], [-3.866, 5.034, -8.016], [-1.169, 7.556, -8.014], [-2.518, 2.519, -7.21], [2.52, 5.035, -7.209], [2.518, 2.517, -7.201], [-2.514, 5.037, -7.207], [-0.001, 2.518, -7.032], [0.003, 5.035, -7.032], [0.003, 7.554, -7.03], [-5.036, 5.038, -7.031], [-2.515, 6.293, -6.278], [2.52, 6.295, -6.284], [2.517, 3.776, -6.279], [-2.516, 3.777, -6.282], [-0.001, 8.814, -6.177], [0.002, 6.294, -6.179], [0.002, 3.776, -6.181], [-0.002, 1.261, -6.178], [1.275, 6.294, -5.34], [3.762, 3.78, -5.339], [-1.271, 6.295, -5.338], [-3.76, 3.777, -5.34], [1.271, 3.778, -5.34], [-1.27, 3.776, -5.342], [3.762, 6.294, -5.338], [-3.765, 6.293, -5.342], [1.274, 7.554, -4.45], [1.272, 5.036, -4.449], [-1.272, 7.556, -4.451], [-3.763, 5.036, -4.451], [3.763, 5.036, -4.448], [-1.272, 2.518, -4.45], [-1.272, 5.035, -4.45], [1.271, 2.516, -4.452], [0.0, 0.0, -3.561], [0.0, 2.518, -3.561], [-2.518, 2.518, -3.561], [-2.518, 5.036, -3.561], [2.518, 2.518, -3.561], [2.518, 5.036, -3.561], [0.0, 5.036, -3.561], [0.0, 7.553, -3.561], [0.0, 1.259, -2.67], [0.0, 3.777, -2.67], [-2.518, 3.777, -2.67], [-2.518, 6.294, -2.67], [2.518, 3.777, -2.67], [2.518, 6.294, -2.67], [0.0, 6.294, -2.67], [0.0, 8.812, -2.67], [-3.777, 3.777, -1.78], [1.259, 1.259, -1.78], [-1.259, 1.259, -1.78], [-1.259, 3.777, -1.78], [-1.259, 6.294, -1.78], [3.777, 3.777, -1.78], [1.259, 3.777, -1.78], [1.259, 6.294, -1.78], [-3.777, 5.036, -0.89], [1.259, 2.518, -0.89], [-1.259, 2.518, -0.89], [-1.259, 5.036, -0.89], [-1.259, 7.553, -0.89], [3.777, 5.036, -0.89], [1.259, 5.036, -0.89], [1.259, 7.553, -0.89], [-2.518, 2.518, 0.0], [-2.518, 5.036, 0.0], [0.0, 0.0, 0.0], [0.0, 2.518, 0.0], [0.0, 5.036, 0.0], [0.0, 7.553, 0.0], [2.518, 2.518, 0.0], [2.518, 5.036, 0.0], [-2.518, 3.777, 0.89], [-2.518, 6.294, 0.89], [0.0, 1.259, 0.89], [0.0, 3.777, 0.89], [0.0, 6.294, 0.89], [0.0, 8.812, 0.89], [2.518, 3.777, 0.89], [2.518, 6.294, 0.89], [-1.259, 1.259, 1.78], [-1.259, 3.777, 1.78], [-3.777, 3.777, 1.78], [1.259, 1.259, 1.78], [1.259, 3.777, 1.78], [1.259, 6.294, 1.78], [-1.259, 6.294, 1.78], [3.777, 3.777, 1.78], [-1.259, 2.518, 2.67], [-1.259, 5.036, 2.67], [-3.777, 5.036, 2.67], [1.259, 2.518, 2.67], [1.259, 5.036, 2.67], [1.259, 7.553, 2.67], [-1.259, 7.553, 2.67], [3.777, 5.036, 2.67], [0.0, 0.0, 3.561], [0.0, 2.518, 3.561], [-2.518, 2.518, 3.561], [-2.518, 5.036, 3.561], [2.518, 2.518, 3.561], [2.518, 5.036, 3.561], [0.0, 5.036, 3.561], [0.0, 7.553, 3.561], [2.518, 6.294, 4.443], [-2.518, 3.778, 4.441], [-2.519, 6.293, 4.443], [2.516, 3.777, 4.44], [-0.001, 3.775, 4.456], [-0.002, 6.295, 4.455], [-0.0, 1.258, 4.451], [-0.004, 8.813, 4.46], [3.764, 6.294, 5.342], [-1.276, 3.78, 5.342], [-1.275, 6.296, 5.338], [1.275, 3.774, 5.339], [-3.765, 6.293, 5.336], [-3.761, 3.774, 5.338], [1.272, 6.295, 5.338], [3.754, 3.779, 5.34], [-1.275, 7.554, 6.229], [1.272, 2.516, 6.226], [-1.277, 2.519, 6.233], [1.273, 7.551, 6.231], [3.759, 5.034, 6.232], [-1.275, 5.038, 6.231], [-3.764, 5.036, 6.227], [1.276, 5.035, 6.23], [-0.001, 7.552, 7.064], [-0.002, 5.038, 7.067], [-0.001, 2.519, 7.06], [-5.035, 5.037, 7.067], [2.516, 2.517, 7.167], [2.518, 5.035, 7.175], [2.514, 7.551, 7.173], [-2.521, 5.033, 7.17], [0.001, 3.775, 7.913], [-0.0, 6.298, 7.919], [-0.001, 8.81, 7.914], [-0.001, 1.263, 7.912], [-2.516, 3.777, 8.093], [-2.519, 6.293, 8.095], [2.52, 6.294, 8.097], [2.517, 3.773, 8.094], [-1.167, 6.292, 8.91], [1.166, 6.293, 8.904], [1.168, 8.809, 8.901], [1.165, 3.772, 8.901], [-1.162, 1.267, 8.907], [-1.162, 3.776, 8.903], [-1.168, 8.813, 8.906], [1.162, 1.264, 8.906], [-0.805, 5.031, 9.71], [0.813, 5.031, 9.707], [-4.233, 5.034, 9.703], [4.217, 5.039, 9.711], [0.805, 7.551, 9.706], [-0.806, 7.557, 9.703], [-0.808, 2.524, 9.717], [0.802, 2.525, 9.716], [1.251, 5.017, 10.708], [-3.777, 5.051, 10.712], [-1.224, 5.031, 10.72], [1.26, 7.559, 10.711], [3.787, 5.04, 10.716], [-1.229, 2.528, 10.724], [-1.254, 7.549, 10.707], [1.217, 2.532, 10.726], [2.045, 4.897, 13.155], [-2.403, 3.032, 13.16], [1.44, 1.795, 13.169], [-0.055, 8.929, 13.191], [-3.39, 4.788, 13.197], [1.128, 6.642, 13.211], [-0.858, 6.26, 13.228], [2.986, 3.048, 13.262], [-0.019, 3.902, 15.11], [4.016, 6.008, 15.151], [-3.007, 4.942, 15.12], [1.021, 6.949, 15.145], [-1.99, 7.983, 15.184], [-1.938, 2.9, 15.227], [0.931, 1.972, 15.264], [-0.919, 5.853, 15.299], [1.993, 4.926, 15.356], [-0.078, 9.138, 15.417], [-2.034, 7.962, 17.236], [-3.033, 4.951, 17.206], [1.004, 6.964, 17.222], [-0.017, 3.931, 17.266], [4.008, 5.985, 17.285], [-1.022, 5.956, 18.693], [-2.031, 2.946, 18.698], [1.996, 4.955, 18.713], [0.999, 1.932, 18.702], [-0.007, 8.98, 18.705], [-2.018, 7.979, 20.512], [-3.034, 4.958, 20.509], [0.993, 6.975, 20.51], [-0.008, 3.956, 20.512], [4.017, 5.96, 20.514], [-1.018, 5.965, 20.847], [-2.024, 2.943, 20.845], [2.004, 4.955, 20.859], [0.996, 1.937, 20.848], [-0.012, 8.985, 20.858], [-2.025, 7.977, 22.728], [-3.032, 4.959, 22.721], [0.996, 6.972, 22.723], [-0.013, 3.951, 22.726], [4.018, 5.967, 22.72], [-1.019, 5.967, 23.062], [-2.028, 2.946, 23.06], [2.002, 4.961, 23.063], [0.996, 1.938, 23.059], [-0.011, 8.988, 23.066], [-2.031, 7.976, 24.874], [-3.035, 4.964, 24.867], [0.991, 6.971, 24.869], [-0.01, 3.953, 24.873], [4.014, 5.968, 24.866], [-1.02, 5.966, 26.345], [-2.03, 2.944, 26.34], [2.003, 4.963, 26.341], [0.994, 1.934, 26.341], [-0.013, 8.988, 26.338]]}, "structure_relaxed_in_r2scan": {"lattice_angstrom": [[5.035, 5.035, 0.0], [-5.035, 5.035, 0.0], [-1.786, -0.897, 43.27]], "species": ["Ta", "Ta", "Ta", "Ta", "Ta", "N", "N", "N", "N", "N", "Ta", "Ta", "Ta", "Ta", "Ta", "N", "N", "N", "N", "N", "H", "H", "H", "H", "H", "H", "H", "H", "C", "C", "C", "C", "C", "C", "C", "C", "C", "C", "C", "C", "C", "C", "C", "C", "C", "C", "C", "C", "C", "C", "C", "C", "C", "C", "C", "C", "C", "C", "C", "C", "C", "C", "C", "C", "C", "C", "C", "C", "C", "C", "C", "C", "C", "C", "C", "C", "C", "C", "C", "C", "C", "C", "C", "C", "C", "C", "C", "C", "C", "C", "C", "C", "C", "C", "C", "C", "C", "C", "C", "C", "C", "C", "C", "C", "C", "C", "C", "C", "C", "C", "C", "C", "C", "C", "C", "C", "C", "C", "C", "C", "C", "C", "C", "C", "C", "C", "C", "C", "C", "C", "C", "C", "C", "C", "C", "C", "C", "C", "C", "C", "C", "C", "C", "C", "C", "C", "C", "C", "C", "C", "C", "C", "C", "C", "C", "C", "C", "C", "C", "C", "C", "C", "C", "C", "C", "C", "C", "C", "C", "C", "C", "C", "C", "C", "C", "C", "C", "C", "C", "C", "C", "C", "C", "C", "C", "C", "C", "C", "C", "C", "C", "C", "C", "C", "C", "C", "C", "C", "C", "C", "C", "C", "C", "C", "H", "H", "H", "H", "H", "H", "H", "H", "N", "N", "N", "N", "Ta", "Ta", "N", "Ta", "N", "N", "N", "N", "N", "Ta", "Ta", "Ta", "Ta", "Ta", "Mo", "Mo", "Mo", "Mo", "Mo", "Mo", "Mo", "Mo", "Mo", "Mo", "Ta", "Ta", "Ta", "Ta", "Ta", "N", "N", "N", "N", "N", "N", "N", "N", "N", "N", "Ta", "Ta", "Ta", "Ta", "Ta", "Mo", "Mo", "Mo", "Mo", "Mo", "Mo", "Mo", "Mo", "Mo", "Mo"], "cartesian_positions_angstrom": [[-2.289, 2.854, -15.057], [-1.133, 5.796, -15.015], [0.756, 1.774, -14.967], [1.755, 4.864, -14.753], [-0.193, 8.919, -14.776], [-2.188, 7.712, -14.727], [-3.109, 4.91, -14.735], [-0.359, 3.722, -14.728], [0.764, 6.951, -14.707], [3.684, 6.056, -14.694], [-3.403, 4.73, -12.78], [0.01, 3.931, -12.793], [-2.237, 7.994, -12.784], [0.846, 6.744, -12.73], [3.942, 5.616, -12.763], [-2.321, 2.877, -12.712], [-1.182, 5.777, -12.674], [0.805, 1.831, -12.629], [-0.202, 8.653, -12.391], [1.933, 4.925, -12.34], [-1.24, 1.259, -9.841], [-3.801, 6.295, -9.841], [1.246, 6.291, -9.836], [-1.234, 6.293, -9.841], [1.233, 8.808, -9.837], [1.246, 3.779, -9.835], [-1.247, 3.774, -9.84], [-1.231, 8.812, -9.84], [0.812, 1.258, -8.83], [-0.808, 1.257, -8.83], [0.808, 8.812, -8.825], [-0.812, 6.295, -8.832], [-0.812, 3.776, -8.832], [0.809, 6.295, -8.828], [-0.811, 8.812, -8.828], [0.811, 3.777, -8.829], [1.17, 2.517, -8.021], [1.169, 7.553, -8.019], [-1.169, 2.517, -8.023], [1.17, 5.036, -8.02], [-1.169, 5.036, -8.022], [3.867, 5.034, -8.02], [-3.866, 5.036, -8.019], [-1.168, 7.553, -8.02], [-2.517, 2.517, -7.212], [2.518, 5.035, -7.212], [2.519, 2.518, -7.212], [-2.517, 5.035, -7.212], [0.001, 2.518, -7.03], [-0.0, 5.035, -7.03], [-0.001, 7.553, -7.028], [-5.035, 5.036, -7.028], [-2.518, 6.294, -6.286], [2.518, 6.294, -6.286], [2.518, 3.776, -6.286], [-2.517, 3.776, -6.286], [0.0, 8.812, -6.178], [0.0, 6.294, -6.178], [-0.0, 3.776, -6.178], [0.001, 1.259, -6.178], [1.272, 6.293, -5.34], [3.764, 3.777, -5.34], [-1.272, 6.294, -5.341], [-3.763, 3.776, -5.34], [1.272, 3.776, -5.34], [-1.272, 3.776, -5.34], [3.764, 6.294, -5.341], [-3.762, 6.294, -5.34], [1.272, 7.552, -4.451], [1.273, 5.034, -4.451], [-1.272, 7.553, -4.451], [-3.763, 5.034, -4.451], [3.763, 5.036, -4.451], [-1.273, 2.517, -4.451], [-1.273, 5.036, -4.451], [1.272, 2.517, -4.45], [0.0, 0.0, -3.561], [0.0, 2.518, -3.561], [-2.518, 2.518, -3.561], [-2.518, 5.036, -3.561], [2.518, 2.518, -3.561], [2.518, 5.036, -3.561], [0.0, 5.036, -3.561], [0.0, 7.553, -3.561], [0.0, 1.259, -2.67], [0.0, 3.777, -2.67], [-2.518, 3.777, -2.67], [-2.518, 6.294, -2.67], [2.518, 3.777, -2.67], [2.518, 6.294, -2.67], [0.0, 6.294, -2.67], [0.0, 8.812, -2.67], [-3.777, 3.777, -1.78], [1.259, 1.259, -1.78], [-1.259, 1.259, -1.78], [-1.259, 3.777, -1.78], [-1.259, 6.294, -1.78], [3.777, 3.777, -1.78], [1.259, 3.777, -1.78], [1.259, 6.294, -1.78], [-3.777, 5.036, -0.89], [1.259, 2.518, -0.89], [-1.259, 2.518, -0.89], [-1.259, 5.036, -0.89], [-1.259, 7.553, -0.89], [3.777, 5.036, -0.89], [1.259, 5.036, -0.89], [1.259, 7.553, -0.89], [-2.518, 2.518, 0.0], [-2.518, 5.036, 0.0], [0.0, 0.0, 0.0], [0.0, 2.518, 0.0], [0.0, 5.036, 0.0], [0.0, 7.553, 0.0], [2.518, 2.518, 0.0], [2.518, 5.036, 0.0], [-2.518, 3.777, 0.89], [-2.518, 6.294, 0.89], [0.0, 1.259, 0.89], [0.0, 3.777, 0.89], [0.0, 6.294, 0.89], [0.0, 8.812, 0.89], [2.518, 3.777, 0.89], [2.518, 6.294, 0.89], [-1.259, 1.259, 1.78], [-1.259, 3.777, 1.78], [-3.777, 3.777, 1.78], [1.259, 1.259, 1.78], [1.259, 3.777, 1.78], [1.259, 6.294, 1.78], [-1.259, 6.294, 1.78], [3.777, 3.777, 1.78], [-1.259, 2.518, 2.67], [-1.259, 5.036, 2.67], [-3.777, 5.036, 2.67], [1.259, 2.518, 2.67], [1.259, 5.036, 2.67], [1.259, 7.553, 2.67], [-1.259, 7.553, 2.67], [3.777, 5.036, 2.67], [0.0, 0.0, 3.561], [0.0, 2.518, 3.561], [-2.518, 2.518, 3.561], [-2.518, 5.036, 3.561], [2.518, 2.518, 3.561], [2.518, 5.036, 3.561], [0.0, 5.036, 3.561], [0.0, 7.553, 3.561], [2.518, 6.294, 4.445], [-2.518, 3.776, 4.445], [-2.518, 6.294, 4.445], [2.517, 3.776, 4.445], [-0.001, 3.777, 4.456], [-0.001, 6.294, 4.457], [-0.0, 1.259, 4.456], [-0.001, 8.812, 4.456], [3.762, 6.295, 5.341], [-1.274, 3.777, 5.341], [-1.274, 6.296, 5.342], [1.273, 3.774, 5.34], [-3.762, 6.294, 5.34], [-3.762, 3.775, 5.34], [1.274, 6.293, 5.34], [3.761, 3.777, 5.341], [-1.273, 7.554, 6.232], [1.273, 2.516, 6.231], [-1.272, 2.518, 6.232], [1.273, 7.552, 6.23], [3.763, 5.036, 6.23], [-1.274, 5.036, 6.23], [-3.762, 5.034, 6.229], [1.273, 5.034, 6.23], [0.0, 7.554, 7.069], [-0.0, 5.035, 7.066], [0.001, 2.518, 7.069], [-5.035, 5.036, 7.067], [2.517, 2.518, 7.177], [2.518, 5.035, 7.176], [2.518, 7.553, 7.178], [-2.519, 5.035, 7.176], [-0.001, 3.778, 7.918], [-0.001, 6.294, 7.918], [-0.001, 8.813, 7.92], [-0.002, 1.258, 7.919], [-2.515, 3.777, 8.104], [-2.518, 6.294, 8.102], [2.519, 6.293, 8.104], [2.516, 3.777, 8.104], [-1.171, 6.291, 8.911], [1.168, 6.291, 8.911], [1.172, 8.814, 8.912], [1.167, 3.776, 8.91], [-1.168, 1.259, 8.914], [-1.167, 3.774, 8.913], [-1.17, 8.814, 8.912], [1.169, 1.261, 8.91], [-0.81, 5.033, 9.721], [0.809, 5.035, 9.721], [-4.23, 5.037, 9.712], [4.222, 5.036, 9.728], [0.807, 7.551, 9.714], [-0.812, 7.552, 9.713], [-0.811, 2.516, 9.728], [0.808, 2.519, 9.72], [1.233, 5.024, 10.73], [-3.796, 5.045, 10.727], [-1.216, 5.033, 10.736], [1.254, 7.562, 10.722], [3.807, 5.044, 10.74], [-1.222, 2.519, 10.74], [-1.237, 7.54, 10.726], [1.212, 2.516, 10.734], [2.078, 4.94, 13.226], [-2.346, 3.042, 13.207], [1.439, 1.858, 13.217], [0.037, 8.957, 13.259], [-3.296, 4.837, 13.265], [1.166, 6.698, 13.274], [-0.865, 6.272, 13.256], [3.019, 3.046, 13.309], [0.022, 3.946, 15.17], [4.072, 5.996, 15.21], [-3.008, 4.961, 15.193], [1.047, 6.924, 15.214], [-1.959, 8.03, 15.244], [-1.879, 2.893, 15.295], [0.943, 2.015, 15.322], [-0.898, 5.847, 15.36], [2.041, 4.95, 15.406], [-0.031, 9.137, 15.466], [-1.991, 7.944, 17.292], [-2.988, 4.95, 17.274], [1.033, 6.981, 17.284], [0.02, 3.935, 17.334], [4.052, 5.982, 17.346], [-0.977, 5.953, 18.781], [-1.99, 2.948, 18.787], [2.036, 4.951, 18.784], [1.029, 1.922, 18.788], [0.022, 8.98, 18.78], [-1.988, 7.964, 20.603], [-3.001, 4.948, 20.602], [1.028, 6.966, 20.601], [0.024, 3.945, 20.609], [4.052, 5.949, 20.606], [-0.983, 5.956, 20.946], [-1.989, 2.936, 20.948], [2.035, 4.947, 20.949], [1.028, 1.927, 20.949], [0.022, 8.974, 20.945], [-1.992, 7.968, 22.828], [-2.996, 4.947, 22.817], [1.028, 6.965, 22.816], [0.023, 3.94, 22.835], [4.051, 5.955, 22.822], [-0.983, 5.954, 23.168], [-1.991, 2.933, 23.165], [2.033, 4.958, 23.172], [1.038, 1.925, 23.167], [0.019, 8.979, 23.166], [-1.986, 7.954, 24.988], [-3.026, 4.961, 24.981], [1.047, 6.953, 24.98], [0.008, 3.951, 24.997], [4.046, 5.952, 24.984], [-0.996, 5.944, 26.439], [-1.992, 2.929, 26.441], [2.034, 4.946, 26.466], [1.031, 1.926, 26.463], [0.009, 8.994, 26.441]]}}], "notes_on_the_results": {"notes": ["the search could add or remove atoms at the chemical potentials given, as if from a reservoir, and the interface energy includes what that gained; had the two crystals been their only source, with pure elements left over, the same cells would give 3.37 J/m², or less if those elements reacted in turn"]}, "run_times": ["structure search with the learned potential PET-MAD (270 atoms): 2,174 s on 16 vCPUs (AMD EPYC).", "r²SCAN relaxation in our DFT code (270 atoms): 596 s on 16 vCPUs (AMD EPYC).", "r²SCAN single point in our DFT code (270 atoms): 1,826 s on 16 vCPUs (Intel Xeon)."]}